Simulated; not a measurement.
{"formula": "Be2Ge2AsP3", "space_group": "C2", "property": "point defect", "of": {"defect": "Yb on Ge's site"}, "method": {"name": "HSE06 supercell at one k-point, with the atoms held where r²SCAN left them after a search in PBEsol, and corrected for its size", "program": "VASP 6.6.1, with our DFT code for the band gap and the permittivities, and pydefect 0.10.1 for the correction", "known_error": "Levels of a 4f shell weren't checked against measurement, but in r²SCAN Eu's lay 1.1 and 2.9 eV nearer the valence band, in two crystals, than an empirical model of spectra puts them; it binds localised holes less deeply than our study in r²SCAN, by up to 2 eV in the widest gaps."}, "notes": ["Charges from 0 to −2 were calculated, in a supercell of 48 atoms whose images lie 9.8 Å apart. There, at one mean-value k-point, away from Γ, VASP relaxed ten defect structures with PBEsol, and then, with r²SCAN, the best at each charge that the defect held. A relaxation stops, often at its first step in the second functional, once it is predicted to gain under 4 meV more in the first or 8 meV in the second, and that gain is counted. One that runs out of steps may have up to 50 meV left. The size correction (after Kumagai and Oba) uses a static permittivity of 11.0 to 11.3 by axis.", "Where Yb has a partly filled d or f shell, its levels are less sure, since its structures and spins come from semilocal functionals, and a hybrid too can misplace such a shell. Spin–orbit coupling is left out, though it is strong in the f shell of Yb.", "Only the nearest neighbours are listed, so longer bonds may be left out."], "caution": "Some of these results are doubtful; see the notes after them.", "values": {"host_band_gap_eV": 1.48, "stable_charges": [0, -1], "further_charges_may_be_stable": true, "transition_levels": [{"charges": "0/-1", "above_valence_band_eV": null, "below_conduction_band_eV": null}]}, "structure": {"cell": {"a": 11.739, "b": 5.235, "c": 5.241, "beta": 116.47}, "sites": [["Be", "4c", 0.1283, 0, 0.87], ["Ge", "4c", 0.1265, 0.513, 0.3815], ["As", "2a", 0, 0.2265, 0], ["P", "2b", 0, 0.7838, 0.5], ["P", "4c", 0.2499, 0.2571, 0.7739]], "relaxed_in": "r²SCAN", "starting_structure": "a calculated one from the Open Quantum Materials Database"}, "ground_state": {"method": "r²SCAN", "program": "our DFT code", "energy_above_hull_meV_per_atom": 4, "magnetic_order": "none"}, "notes_on_the_results": {"notes": ["VASP then ran HSE06 on three of the defect's structures and on the perfect cell, with the atoms held. Those are the states that were stable in r²SCAN or might become so, with any other spin that lay lowest in PBEsol but that neither of the two could hold, and the hybrid hasn't tested any other charge. The valence-band top is the perfect cell's highest level, moved by r²SCAN's step from its k-point to the true top, and the gap of 1.5 eV is HSE06's by our DFT code.", "As the Fermi level rises through the gap, the defect's charge goes from 0 to −1. (0/−1) isn't settled: at a charge of 0, a further hole may well be held like the one before it, but this method can't show by how much. It isn't known whether the defect can turn positive.", "Counting from the valence-band top, the study from r²SCAN's energies, in the same gap, has (0/−1) not settled. That study's energy at a charge of −1 isn't plain r²SCAN's, whose self-interaction tends to spread a carrier. The trapped hole's energy is taken from its orbital, as calculated in the same structure without that carrier.", "At a charge of −1, with one unpaired electron and 97% of the atoms' spin on one Yb, it has 3 P at 2.56 to 2.62 Å and 1 As at 2.71 Å, where Ge had 3 P at 2.33 Å and 1 As at 2.41 Å, and lies 0.3 Å off the site.", "With self-interaction taken out, the study in r²SCAN traps a hole 1.84 eV from the valence-band top, at a charge of −1. Methods can differ by half an eV or more on such a carrier, even on one structure.", "The remaining notes are on the crystal's structure and ground state.", "At its size, the gap in r²SCAN is typically 20 to 40% too narrow, by our tests, and can be under half the real one."]}, "run_times": {"this_property": ["Our DFT code, r²SCAN single point, 2 runs (8 atoms): 6 s (72 k-points) and 11 s (245 k-points) on 4 vCPUs (AMD EPYC).", "Our DFT code, HSE06 single point with band energies (8 atoms, 5×5×5 k-mesh, bands at 3 k-points): 60 s on 16 vCPUs (AMD EPYC).", "Our DFT code, r²SCAN single point with band energies (8 atoms, 128 k-points, bands at 4 k-points): 6 s on 4 vCPUs (AMD EPYC 9R45).", "Our DFT code, r²SCAN DFPT Γ-point phonons, permittivity and Born charges with their ground state (8 atoms, 147 k-points, 9×9×9 k-mesh for the density and further k-points of its own for the field's response): 51 s on 16 vCPUs (AMD EPYC).", "pydefect, finite-size charge corrections, 17 runs: 2 to 5 s each on 4 vCPUs, summing to 51 s.", "Its runs, timed or not, include those on the perfect crystal, and the semilocal search for the defect's structures."]}}